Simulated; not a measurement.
{"formula": "K2Ge3Te5", "space_group": "C2/m", "property": "refractive index and optical absorption", "method": {"name": "r²SCAN+rVV10 by independent particles, moved to HSE06's gap, without excitons, local fields, phonons or spin–orbit coupling", "program": "dft", "known_error": "In our tests on 54 crystals with direct gaps over 1.2 eV, it missed the refractive index measured below the gap by 3% on average, while Abbe numbers were about a quarter too high, and absorption near the edge was often only half the measured."}, "notes": ["If p, d or f levels of Te form a band edge, spin–orbit coupling mixes them, which can shrink the spread between polarisations.", "Coordinates of k are in the reciprocal axes of the conventional cell."], "caution": "Some of these results are doubtful; see the notes after them.", "values": {"refractive_index_at_long_wavelengths": 3.91, "electronic_permittivity": 16.2, "refractive_index_at_589_nm": 2.96, "refractive_index_at_589_nm_by_polarisation": {"at 12° from c": 2.26, "at 43° from a": 3.18, "along b": 3.43}, "birefringence_at_long_wavelengths": 2.269, "birefringence_at_589_nm": 1.173, "abbe_number": null, "onset_of_direct_absorption_at_1_per_μm_eV": 0.41, "onset_above_band_gap_eV": 0.13, "onset_of_direct_absorption_at_10_per_μm_eV": 1.27, "direct_absorption_at_589_nm_per_μm": 21, "efficiency_of_an_ideal_solar_cell_0.5_μm_thick_by_direct_absorption_percent": 4.2}, "structure": {"cell": {"a": 16.181, "b": 4.276, "c": 11.23, "beta": 121.2}, "sites": [["K", "4i", 0.1748, 0, 0.748], ["Ge", "2a", 0, 0, 0], ["Ge", "4i", 0.4415, 0, 0.688], ["Te", "2d", 0, 0.5, 0.5], ["Te", "4i", 0.1598, 0, 0.2975], ["Te", "4i", 0.4, 0, 0.0616]], "relaxed_in": "r²SCAN+rVV10", "starting_structure": "a calculated one from the Alexandria database"}, "ground_state": {"method": "r²SCAN+rVV10", "program": "dft", "energy_above_hull_meV_per_atom": 45, "magnetic_order": "none"}, "notes_on_the_results": {"notes": ["Every transition is moved up by 0.17 eV, which makes the least direct gap 0.39 eV, as in HSE06. The band gap in HSE06 is 0.28 eV, and without phonons nothing is absorbed between the two.", "The transition across r²SCAN+rVV10's least direct gap, at a point near k = (0.17, 0, −0.35), is allowed: its Kane energy 2|p|²/m is 1.01 eV, as a mean over polarisations.", "Some polarisation reaches 1 per μm at 0.39 eV, and at 1.12 eV all of them do, a spread of 0.73 eV. The first polarisation lies at 9° from c and the last nearly perpendicular to the bc plane, 89° apart.", "Up to 7 eV, the mean ε₂, smoothed by 0.1 eV, has peaks of 12 at 1.6 eV, 13 at 3.5 eV and 12 at 4.6 eV.", "Light of 589 nm lies above the direct gap, so the index there is the real part of a complex one, which we haven't tested and which can change fast with the wavelength. The mean index rises by 0.5488 from 656 to 486 nm, for an Abbe number of 3.6, which doesn't count, since the crystal absorbs at or near those wavelengths.", "The mean indices, the absorption, its onsets and the efficiency are from n and k averaged over the three principal polarisations, whose permittivities are the eigenvalues of the complex tensor. The electronic permittivity is the mean of those eigenvalues in the static limit, and so needn't be the mean index squared. At 589 nm the three polarisations have indices of 2.28, 3.17 and 3.43, and coefficients 4πk/λ of 41, 7.4 and 15 per μm. The principal polarisations aren't all linear here, so their indices differ from those of linear ones, which give the birefringence. The onsets that are given for single polarisations are for linear ones, which needn't be these. Where the polarisations differ much, a real film or powder can be far from their mean, depending on its grains' size and orientation.", "Sunlight (AM1.5G) offers 69.0 mA/cm² above the band gap of 0.28 eV, of which a film 500 nm thick on a mirror, with no reflection at its front, absorbs 66.6 by direct transitions. With only the radiative loss of a perfect absorber with that gap, a film's efficiency would be 4.2%.", "The onsets share the error of HSE06's gap. In our tests on 27 semiconductors to which it gave under 1 eV, HSE06 missed the measured gap by 0.2 eV on average.", "The remaining notes are on the crystal's structure and ground state.", "In r²SCAN+rVV10, a gap as narrow as this crystal's is often half the real one, or less."]}, "run_times": {"this_property": ["HSE06 single point with band energies, 3 runs (10 atoms, 54 k-points): from 43 s (bands at 9 k-points) to 67 s (bands at 10 k-points) on 16 vCPUs (Intel Xeon), summing to 2.6 min.", "r²SCAN+rVV10 single point with independent-particle optics (10 atoms, 108 k-points, 128 bands, k·p interpolation between the k-points): 2.1 min on 4 vCPUs (Intel Xeon).", "r²SCAN+rVV10 single point with independent-particle optics (10 atoms, 108 k-points, 1 k-point for the optics, 14 empty bands): 65 s on 4 vCPUs (Intel Xeon).", "Together these used 54 vCPU-minutes."]}}